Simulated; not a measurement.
{"material": "amorphous HfTiO₄ on InGaAs₂", "family": "amorphous insulators on silicon, germanium and other cubic channels", "design": {"channel": "InGaAs2", "host": "Ti", "guest": "Hf", "share": 0.5, "nitrogen": 0}, "what": "one cell of amorphous HfTiO₄", "formula": "Hf17Ti17O68", "method": "Quenched from the melt with the learned potential PET-MAD, which also gave the vibrations, and relaxed with its cell in r²SCAN (our DFT code). The gap with vibrations is from one snapshot, so its difference from the gap at rest is noisy. A gap is at Γ. It passes over one filled level for every 20 anions, and up to as many empty ones that are spread over fewer than ten atoms. The optical permittivity is from r²SCAN in VASP.", "check_against_measurements": {"summary": "This method failed its check, against internal photoemission from one group on 12 channels and photoemission from seven groups on silicon. Between channels, a change in the insulator's conduction edge over the channel's valence edge was 0.68 eV off (root mean square), where 0.5 was allowed and predicting no change gives 0.70. A change of insulator was 0.69 eV off for electrons, against 0.64, and 0.87 for holes, against 0.92. Without silica, both were about twice as far off as predicting no change. Against internal photoemission, the conduction edges of insulators other than silica lay 0.5 eV too low on silicon, on average, and 0.5 eV too high on germanium. Barriers for holes were 0.7 eV too high on average, and Al₂O₃'s and HfO₂'s on silicon 0.9 to 2.3 eV too high. Nine of the alloy channels weren't compared, SiGe among them. The channel's gap, which the barrier for electrons subtracts, is unchecked, as are the density, the permittivity and the bonds.", "properties": {}}, "caveats": ["By our own rule, a cell is partly crystallised if its cations' strongest Bragg peak is over half a perfect crystal's. Glassy ones have 0.15 to 0.4 of it, and some lie between.", "The hybrid's gaps of these glasses can miss those of real films by about 2 eV either way. Silica's is 9.9 eV against a measured 8.9 (Afanas'ev and Stesmans, 2000)."], "quench_ps": 13.8, "partly_crystallised": false, "density_g_cm3": 6.104, "optical_permittivity_zz": 4.326, "gap_ev": {"r2scan": 3.407, "hse06": 4.622, "dielectric_dependent_pbe0": 5.206, "dielectric_dependent_pbe0_with_vibrations": 5.107}, "cations": {"Hf": {"anions_around": 6.412, "median_bond_angstrom": 2.108}, "Ti": {"anions_around": 5.471, "median_bond_angstrom": 1.937}}, "largest_force_left_ev_angstrom": 0.071, "structure_from_learned_potential": {"lattice_angstrom": [[11.059, 0.0, 0.0], [0.0, 11.059, 0.0], [0.0, 0.0, 11.059]], "sites_fractional": [["Hf", 0.0498, 0.4569, 0.4066], ["Hf", 0.6937, 0.9983, 0.9013], ["O", 0.4186, 0.5288, 0.5036], ["O", 0.248, 0.6749, 0.6618], ["Ti", 0.8608, 0.1281, 0.712], ["O", 0.9687, 0.8068, 0.3117], ["O", 0.4397, 0.594, 0.7939], ["Ti", 0.1863, 0.4643, 0.1951], ["O", 0.6036, 0.316, 0.1061], ["O", 0.6164, 0.8691, 0.0325], ["Hf", 0.3964, 0.3745, 0.4024], ["O", 0.8802, 0.0748, 0.8774], ["O", 0.333, 0.0603, 0.148], ["Ti", 0.8961, 0.4224, 0.6194], ["Ti", 0.9725, 0.8454, 0.6168], ["Hf", 0.7675, 0.2335, 0.1467], ["O", 0.8505, 0.7758, 0.5435], ["O", 0.2105, 0.6907, 0.9124], ["O", 0.289, 0.9883, 0.6152], ["O", 0.7968, 0.5574, 0.261], ["Hf", 0.5254, 0.7458, 0.3908], ["O", 0.4959, 0.7507, 0.5852], ["O", 0.999, 0.0702, 0.3827], ["O", 0.9545, 0.0056, 0.6514], ["O", 0.0514, 0.7541, 0.73], ["O", 0.5498, 0.4445, 0.3142], ["O", 0.1527, 0.1745, 0.6017], ["O", 0.2135, 0.3881, 0.3571], ["Hf", 0.2414, 0.9257, 0.0702], ["O", 0.3382, 0.3245, 0.5672], ["Ti", 0.1015, 0.5828, 0.6608], ["Ti", 0.4027, 0.6233, 0.6341], ["O", 0.0921, 0.2095, 0.8987], ["Ti", 0.3346, 0.1718, 0.6054], ["Ti", 0.7779, 0.7543, 0.0026], ["O", 0.3935, 0.3145, 0.2084], ["O", 0.3042, 0.225, 0.7744], ["O", 0.4771, 0.8649, 0.2374], ["O", 0.5346, 0.6488, 0.2208], ["Ti", 0.2037, 0.8062, 0.8048], ["Ti", 0.6224, 0.2384, 0.6191], ["O", 0.0132, 0.4076, 0.2253], ["O", 0.7011, 0.1236, 0.7585], ["O", 0.6724, 0.0878, 0.0697], ["Ti", 0.8972, 0.5055, 0.139], ["O", 0.8962, 0.6434, 0.0466], ["O", 0.0988, 0.8613, 0.509], ["O", 0.9366, 0.2776, 0.7183], ["O", 0.4106, 0.3823, 0.9654], ["O", 0.7753, 0.1506, 0.5513], ["Hf", 0.4576, 0.9254, 0.6476], ["O", 0.2197, 0.7774, 0.1728], ["Hf", 0.1566, 0.0329, 0.4787], ["Ti", 0.646, 0.9382, 0.1897], ["O", 0.0671, 0.9785, 0.1037], ["O", 0.1679, 0.942, 0.8991], ["Ti", 0.3883, 0.7161, 0.1665], ["O", 0.8068, 0.8818, 0.1364], ["O", 0.1747, 0.4604, 0.034], ["Hf", 0.937, 0.9693, 0.2299], ["O", 0.4309, 0.6128, 0.0233], ["O", 0.7332, 0.386, 0.596], ["O", 0.5557, 0.3227, 0.7441], ["O", 0.953, 0.2999, 0.4615], ["O", 0.4858, 0.1374, 0.9367], ["O", 0.3342, 0.54, 0.2062], ["O", 0.6606, 0.6259, 0.4453], ["Hf", 0.5038, 0.7525, 0.9021], ["Ti", 0.8595, 0.1777, 0.4115], ["Hf", 0.6978, 0.4446, 0.4178], ["O", 0.7904, 0.0742, 0.2791], ["O", 0.9377, 0.5458, 0.7115], ["O", 0.826, 0.3845, 0.0643], ["O", 0.3258, 0.1309, 0.4263], ["O", 0.3689, 0.831, 0.7814], ["O", 0.1934, 0.466, 0.7748], ["O", 0.0796, 0.4206, 0.5928], ["O", 0.4785, 0.9297, 0.4561], ["O", 0.578, 0.9024, 0.7951], ["O", 0.8771, 0.519, 0.4677], ["Hf", 0.4966, 0.4683, 0.1423], ["Hf", 0.1638, 0.7525, 0.3559], ["Hf", 0.2936, 0.5279, 0.9161], ["Ti", 0.0138, 0.0918, 0.9735], ["O", 0.6891, 0.8306, 0.3282], ["O", 0.9272, 0.1495, 0.101], ["O", 0.5418, 0.0785, 0.2585], ["O", 0.3427, 0.7193, 0.3618], ["O", 0.7706, 0.3001, 0.3185], ["O", 0.2329, 0.9389, 0.3391], ["Hf", 0.8174, 0.7066, 0.3797], ["Hf", 0.1301, 0.2932, 0.7387], ["O", 0.1082, 0.5943, 0.2727], ["O", 0.561, 0.2956, 0.479], ["Hf", 0.4774, 0.1768, 0.1185], ["O", 0.6599, 0.6648, 0.9349], ["Ti", 0.3985, 0.0046, 0.3303], ["Ti", 0.4461, 0.2681, 0.8511], ["O", 0.8105, 0.8592, 0.8848], ["O", 0.3891, 0.8285, 0.0252], ["O", 0.4942, 0.1116, 0.6365], ["O", 0.0963, 0.6223, 0.4953]]}, "structure_after_r2scan": {"lattice_angstrom": [[11.02, 0.366, 0.099], [0.366, 10.864, -0.218], [0.099, -0.218, 11.234]], "sites_fractional": [["Hf", 0.0232, 0.4699, 0.4211], ["Hf", 0.661, 0.9994, 0.894], ["O", 0.4857, 0.5004, 0.5225], ["O", 0.2491, 0.6083, 0.6503], ["Ti", 0.879, 0.105, 0.7012], ["O", 0.976, 0.8223, 0.2992], ["O", 0.4859, 0.5941, 0.767], ["Ti", 0.2036, 0.4417, 0.2336], ["O", 0.5977, 0.3214, 0.0985], ["O", 0.614, 0.866, 0.0313], ["Hf", 0.405, 0.3523, 0.4181], ["O", 0.9387, 0.0468, 0.8394], ["O", 0.3277, 0.0851, 0.141], ["Ti", 0.8799, 0.4229, 0.6434], ["Ti", 0.9935, 0.8036, 0.5848], ["Hf", 0.7614, 0.2464, 0.1561], ["O", 0.8444, 0.7986, 0.5239], ["O", 0.205, 0.692, 0.9138], ["O", 0.2877, 0.9927, 0.5978], ["O", 0.9005, 0.5669, 0.2945], ["Hf", 0.5233, 0.7522, 0.3715], ["O", 0.4845, 0.7449, 0.5569], ["O", 0.9936, 0.0738, 0.3721], ["O", 0.986, 0.9904, 0.61], ["O", 0.0561, 0.7619, 0.7338], ["O", 0.5392, 0.4354, 0.3173], ["O", 0.1536, 0.1845, 0.5932], ["O", 0.2272, 0.4142, 0.3954], ["Hf", 0.251, 0.9472, 0.0648], ["O", 0.3432, 0.3345, 0.5899], ["Ti", 0.0914, 0.5733, 0.6909], ["Ti", 0.4134, 0.6122, 0.6297], ["O", 0.0867, 0.2275, 0.9127], ["Ti", 0.3332, 0.1743, 0.5985], ["Ti", 0.7797, 0.7605, 0.9973], ["O", 0.3705, 0.3309, 0.2139], ["O", 0.2919, 0.2085, 0.7727], ["O", 0.4655, 0.873, 0.2232], ["O", 0.5344, 0.644, 0.2032], ["Ti", 0.1973, 0.812, 0.8124], ["Ti", 0.6279, 0.2246, 0.6286], ["O", 0.0519, 0.3827, 0.2513], ["O", 0.7177, 0.1077, 0.7626], ["O", 0.6609, 0.0914, 0.0667], ["Ti", 0.9489, 0.5062, 0.1369], ["O", 0.8936, 0.645, 0.0608], ["O", 0.1277, 0.8398, 0.4934], ["O", 0.9353, 0.2612, 0.7169], ["O", 0.3799, 0.3637, 0.9738], ["O", 0.7817, 0.1407, 0.5525], ["Hf", 0.4494, 0.9165, 0.6359], ["O", 0.2252, 0.7968, 0.1584], ["Hf", 0.1291, 0.0295, 0.4936], ["Ti", 0.6409, 0.9456, 0.1771], ["O", 0.0762, 0.9972, 0.1048], ["O", 0.1754, 0.9601, 0.9002], ["Ti", 0.3922, 0.7232, 0.1411], ["O", 0.8075, 0.8876, 0.1322], ["O", 0.1176, 0.4825, 0.0693], ["Hf", 0.9347, 0.9841, 0.2158], ["O", 0.4373, 0.6057, 0.0033], ["O", 0.7177, 0.3767, 0.6221], ["O", 0.5479, 0.3081, 0.7597], ["O", 0.9534, 0.3007, 0.4662], ["O", 0.4842, 0.1237, 0.9298], ["O", 0.3112, 0.553, 0.1552], ["O", 0.6694, 0.6318, 0.4091], ["Hf", 0.5119, 0.7304, 0.8847], ["Ti", 0.8551, 0.189, 0.4139], ["Hf", 0.6699, 0.449, 0.4533], ["O", 0.7878, 0.0968, 0.274], ["O", 0.9237, 0.5387, 0.7466], ["O", 0.8454, 0.3933, 0.1015], ["O", 0.3588, 0.1659, 0.4224], ["O", 0.3505, 0.8088, 0.7501], ["O", 0.1706, 0.4584, 0.8148], ["O", 0.0679, 0.4224, 0.6086], ["O", 0.4794, 0.9349, 0.4458], ["O", 0.5588, 0.8913, 0.7906], ["O", 0.8482, 0.5084, 0.5055], ["Hf", 0.488, 0.47, 0.1515], ["Hf", 0.1714, 0.7642, 0.327], ["Hf", 0.2545, 0.5218, 0.9665], ["Ti", 0.0218, 0.0952, 0.9646], ["O", 0.6808, 0.8397, 0.309], ["O", 0.9007, 0.1404, 0.0774], ["O", 0.5344, 0.0889, 0.2485], ["O", 0.3488, 0.7129, 0.3391], ["O", 0.7631, 0.3214, 0.3315], ["O", 0.2362, 0.9665, 0.3435], ["Hf", 0.8215, 0.7272, 0.3635], ["Hf", 0.121, 0.2925, 0.7488], ["O", 0.1279, 0.5927, 0.3065], ["O", 0.5723, 0.2729, 0.4866], ["Hf", 0.4723, 0.1828, 0.1076], ["O", 0.6756, 0.6632, 0.9242], ["Ti", 0.3959, 0.017, 0.3298], ["Ti", 0.4287, 0.2574, 0.847], ["O", 0.8008, 0.8723, 0.8867], ["O", 0.3896, 0.8308, 0.0039], ["O", 0.4928, 0.1024, 0.6418], ["O", 0.0374, 0.6355, 0.5364]]}, "run_times": ["r²SCAN and HSE06 on the channel's crystal in our DFT code (8 atoms): 279 s on 16 vCPUs (AMD EPYC).", "melt, quench and vibrations of the glass with PET-MAD, 6 runs (102 atoms): 2,140 to 2,190 s each on 4 vCPUs (AMD EPYC).", "r²SCAN relaxation of the glass in our DFT code, 6 runs (102 atoms): 198 to 529 s each on 16 vCPUs (AMD EPYC, Intel Xeon).", "levels of the glass in our DFT code, once with HSE06 and twice with dielectric-dependent PBE0, 6 runs (102 atoms): 435 to 1,007 s each on 16 vCPUs (AMD EPYC, Intel Xeon).", "melt and quench of the insulator on the channel with PET-MAD, 10 runs (238 atoms): 648 to 1,437 s each on 16 vCPUs (AMD EPYC, Intel Xeon).", "r²SCAN relaxation of the stack in our DFT code, 10 runs (238 atoms): 270 to 818 s each on 16 vCPUs (AMD EPYC, Intel Xeon)."]}